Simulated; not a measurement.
{"formula": "Ru7IrO16", "space_group": "Immm", "property": "relaxed structure and formation energy", "method": {"name": "r²SCAN", "program": "dft", "known_error": "On oxides and halides in our tests, it missed measured formation enthalpies by 0.07 eV per atom and volumes by 1% on average. Its competing phases and elements may have used one too. Put on one zero, their energies agreed within 0.13 meV per atom in nine of ten, but about one magnetic run in fifty ended in another state."}, "notes": ["A learned potential took the relaxation's first steps, and DFT finished it. No distortion of lower symmetry was looked for, except any that an order of spins or orbitals brings, so the crystal may be unstable against one.", "The values with spin–orbit coupling rest on a further run, with no atom moved and the spins started along c. All the others leave it out.", "The hull is built from a list of measured and predicted phases of these elements, in the same method. Most of those were relaxed by a learned potential and then loosely by DFT, which in a few left the potential's cell as it was.", "In our tests the cohesive energies of 22 transition metals missed by 0.4 eV per atom on average, and a compound carries its elements' errors in proportion.", "The states at the Fermi level are averaged over about 0.1 eV.", "A label such as Ru1 counts that element's sites, in the structure's order.", "The formation energy is relative to hcp Ru, fcc Ir and O₂ molecules.", "Our list of phases has no other structure of this formula, so none was compared.", "Without a U, r²SCAN can turn an insulating oxide or halide with moments into a metal.", "The magnetic orders were compared without spin–orbit coupling, which is strong on Ru, and can change which is lowest.", "r²SCAN can give a metal moments that are too large, or that the real one lacks, and can choose the wrong order."], "structure": {"cell": {"a": 6.351, "b": 6.353, "c": 12.48}, "sites": [["Ru", "2a", 0, 0, 0], ["Ru", "4i", 0, 0, 0.2495], ["Ru", "4j", 0.5, 0, 0.1246], ["Ru", "4j", 0.5, 0, 0.3746], ["Ir", "2c", 0.5, 0.5, 0], ["O", "4e", 0.3042, 0, 0], ["O", "4f", 0.1944, 0.5, 0], ["O", "8l", 0, 0.1956, 0.1251], ["O", "8l", 0, 0.1943, 0.3746], ["O", "8m", 0.3055, 0, 0.2497]], "relaxed_in": "r²SCAN", "before_relaxation": {"source": "an ordered model of a disordered alloy, made by putting other elements into a structure from the Materials Project or the Crystallography Open Database and relaxing it with the learned potential PET-OMat", "space_group": "Immm", "cell": {"a": 6.374, "b": 6.376, "c": 12.587}, "sites": [["Ru", "2a", 0, 0, 0], ["Ru", "4i", 0, 0, 0.2492], ["Ru", "4j", 0.5, 0, 0.1248], ["Ru", "4j", 0.5, 0, 0.3744], ["Ir", "2c", 0.5, 0.5, 0], ["O", "4e", 0.3069, 0, 0], ["O", "4f", 0.1907, 0.5, 0], ["O", "8l", 0, 0.1931, 0.1251], ["O", "8l", 0, 0.1938, 0.3741], ["O", "8m", 0.307, 0, 0.2497]]}}, "values": {"formation_energy_eV_per_atom": -1.166, "energy_above_hull_meV_per_atom": 0, "cohesive_energy_eV_per_atom": 5.19, "band_gap_eV": 0.0, "states_at_fermi_level_per_eV_per_atom": 0.35, "unenhanced_sommerfeld_coefficient_mJ_per_K2_per_mol_of_atoms": 0.82, "density_g_per_cm3": 7.62, "volume_Å3_per_atom": 10.49, "magnetic_order": "ferrimagnetic", "kind_of_order_is_decided_in_this_method": true, "net_moment_μB_per_formula_unit": 0.63, "formation_energy_with_spin_orbit_eV_per_atom": -1.172, "band_gap_with_spin_orbit_eV": 0.0, "states_at_fermi_level_with_spin_orbit_per_eV_per_atom": 0.35, "dimensions_of_bonding": 3, "is_polar": false, "nearest_neighbours_Å": {"Ru–O": 1.93, "Ir–O": 1.94}, "neighbours": {"Ru1, Ru2, Ru3 and Ru4": "6 O at 1.93 to 2.00 Å [RuO₆ octahedron, angles 77 to 103°]", "Ir": "6 O (2 at 1.94 and 4 at 1.99 Å) [IrO₆ octahedron, angles 77 to 103°]", "O1, O3 and O5": "3 Ru at 1.93 to 2.00 Å", "O2": "1 Ir at 1.94 Å and 2 Ru at 1.99 Å", "O4": "2 Ru at 1.94 and 1.99 Å and 1 Ir at 1.99 Å"}, "shortest_distances_of_other_pairs_Å": {"Ru–Ru": 3.11, "Ru–Ir": 3.13}, "lowest_mixture_of_other_formulas": [{"formula": "RuO2", "space_group": "P4_2/mnm", "share_of_atoms": 0.625, "formation_energy_eV_per_atom": -1.193, "structure_is_from": "the Materials Project"}, {"formula": "Ru2IrO6", "space_group": "P4_2/mnm", "share_of_atoms": 0.375, "formation_energy_eV_per_atom": -1.121, "structure_is_from": "our own calculations"}], "energy_above_that_mixture_meV_per_atom": 0}, "run_times": {"relaxation_and_ground_state": ["The learned potential PET-MAD, first guess at the structure, which DFT may not use (24 atoms): 13 s on 4 vCPUs (Intel Xeon).", "r²SCAN single point, 2 runs (24 atoms, 36 k-points, spin-polarised): 2.8 to 5.3 min each on 4 vCPUs (AMD EPYC).", "r²SCAN single point, 42 runs (spin-polarised, light settings): from 72 s (24 atoms, 128 k-points) to 5.6 min (48 atoms, 64 k-points) on 16 vCPUs (AMD EPYC), summing to 1.7 h.", "r²SCAN single point, 4 runs (48 atoms, 64 k-points, spin-polarised, light settings): 5.4 to 7.1 min each on 32 vCPUs (AMD EPYC), summing to 25 min.", "r²SCAN relaxation, 4 runs (24 atoms): from 13 s (147 k-points, 5 steps) to 19 s (360 k-points, 4 steps) on 16 vCPUs (AMD EPYC), summing to 66 s.", "r²SCAN single point (24 atoms, 128 k-points, light settings): 14 s on 4 vCPUs (AMD EPYC).", "r²SCAN single point, 12 runs: from 8 s (24 atoms, 360 k-points) to 71 s (48 atoms, 64 k-points, spin-polarised, light settings) on 16 vCPUs (AMD EPYC), summing to 9.3 min.", "r²SCAN single point with band energies (24 atoms, 360 k-points, bands at 172 k-points, spin-polarised): 47 s on 16 vCPUs (AMD EPYC).", "r²SCAN single point with density of states (24 atoms, 75 k-points, 600-point k-mesh for the density of states, spin-polarised): 21 s on 16 vCPUs (AMD EPYC).", "r²SCAN+SOC single point with density of states (24 atoms, 75 k-points, 600-point k-mesh for the density of states): 4.5 min on 16 vCPUs (AMD EPYC).", "Together these used 45 vCPU-hours."]}}